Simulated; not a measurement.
{"formula": "CsLi2(NH2)3", "space_group": "Cmcm", "property": "electronic permittivity and Born charges", "method": {"name": "HSE06 perturbation theory, with the ions held, on the structure from r²SCAN+rVV10", "program": "dft", "known_error": "In our tests of HSE06 on 19 crystals without moments, the electronic permittivity was typically 2% from the measured one, and at worst 35% too low, but no tested crystal was molecular or hydrogen-bonded."}, "notes": ["The indices and the reflectance, at normal incidence, hold well below the gap and above the vibrations, and the polarisability is by Clausius and Mossotti's relation. A single permittivity is a mean over directions, and the single index and the reflectance follow from the mean electronic permittivity. The principal indices are listed lowest first, and the birefringence is their spread.", "Tensors have x along a and y in the plane of a and b, and a Born tensor is that of the atom at its site's listed position, with a row for each direction of the field. An element's sites are numbered in the structure's order.", "The remaining notes are on the crystal's structure and ground state.", "The gap in r²SCAN+rVV10 is typically 20 to 30% too narrow, by our tests."], "caution": "Some of these results are doubtful; see the notes after them.", "structure": {"cell": {"a": 8.626, "b": 10.992, "c": 5.362}, "sites": [["Cs", "4c", 0, 0.2052, 0.25], ["Li", "8e", 0.3561, 0, 0], ["N", "4c", 0, 0.5966, 0.25], ["N", "8g", 0.2268, 0.9027, 0.25], ["H", "8g", 0.0913, 0.6559, 0.25], ["H", "8g", 0.1181, 0.9397, 0.25], ["H", "8g", 0.2026, 0.812, 0.25]], "relaxed_in": "r²SCAN+rVV10", "starting_structure": "a measured one from the Crystallography Open Database"}, "values": {"electronic_permittivity": 2.69, "refractive_index": 1.64, "principal_refractive_indices": [1.605, 1.61, 1.705], "birefringence": 0.1, "reflectance_below_the_gap": 0.059, "electronic_polarisability_Å3_per_formula_unit": 10.9, "electronic_permittivity_tensor": [[2.59, 0, 0], [0, 2.58, 0], [0, 0, 2.91]], "born_charges_e": [{"site": "Cs", "mean": 1.29, "tensor": [[1.3, 0, 0], [0, 1.33, 0], [0, 0, 1.23]]}, {"site": "Li", "mean": 0.95, "tensor": [[0.96, 0, 0], [0, 0.94, 0], [0, 0.01, 0.95]]}, {"site": "N1", "mean": -1.28, "tensor": [[-1.06, 0, 0], [0, -1.04, 0], [0, 0, -1.74]]}, {"site": "N2", "mean": -1.24, "tensor": [[-1.03, 0.01, 0], [-0.06, -1.03, 0], [0, 0, -1.67]]}, {"site": "H1", "mean": 0.13, "tensor": [[0.01, -0.23, 0], [-0.19, 0.02, 0], [0, 0, 0.36]]}, {"site": "H2", "mean": 0.08, "tensor": [[-0.23, 0.16, 0], [0.17, 0.16, 0], [0, 0, 0.3]]}, {"site": "H3", "mean": 0.09, "tensor": [[0.18, -0.1, 0], [-0.11, -0.23, 0], [0, 0, 0.32]]}]}, "ground_state": {"method": "r²SCAN+rVV10", "program": "dft", "energy_above_hull_meV_per_atom": 0, "magnetic_order": "none"}, "notes_on_the_results": {"notes": ["The structure's stability wasn't tested in HSE06. In r²SCAN+rVV10 a vibration at Γ is imaginary, at 123i cm⁻¹.", "The remaining notes are on the crystal's structure and ground state.", "Learned potentials relaxed some other structures of this formula and put them higher, and DFT didn't calculate them, so one may still be lower."]}, "run_times": {"this_property": ["HSE06 single point (24 atoms, 16 k-points): 12 s on 16 vCPUs (AMD EPYC).", "HSE06 DFPT permittivity and Born charges with their ground state (24 atoms, 16 k-points, further k-points of its own for the field's response): 45 s on 16 vCPUs (AMD EPYC).", "Together these used 15 vCPU-minutes."]}}